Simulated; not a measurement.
{"material": "amorphous Al₄₅B₂₇Si₂₃Ba₅ oxide", "nominal_atomic_percent": {"Al": 17.37, "B": 10.42, "Ba": 1.93, "O": 61.39, "Si": 8.88}, "how_its_cells_were_made": "The learned potential PET-MAD-S 1.6 cooled 6 melts of about 101 atoms (starting temperature 3800 to 4400 K) at 110 to 120 K/ps, with its pressure corrected to DFT's, to 45% of their starting temperature, and then to 300 K in a few ps. VASP, in r²SCAN+rVV10 without spin, then relaxed each glass's atoms and volume at 0 K. Springs kept the hot anions from pairing. So fast a quench leaves more disorder than a real glass has, and the composition may really crystallise or unmix.", "cell": "Number 5 of 6. One cell's values scatter about the glass's.", "atoms_in_the_cell": {"Al": 18, "B": 10, "Ba": 2, "O": 62, "Si": 9}, "structure": {"method": "A learned potential's quench, last relaxed in r²SCAN+rVV10 by our DFT code.", "cubic_cell_side_angstrom": 10.962, "positions_angstrom": {"Al": [[1.75, 9.25, 9.74], [8.68, 7.23, 1.27], [4.54, 2.32, 5.23], [8.56, 4.0, 7.22], [3.25, 8.39, 2.51], [6.9, 8.92, 5.63], [1.35, 5.04, 1.53], [5.88, 6.43, 2.44], [1.53, 6.05, 9.92], [7.67, 2.95, 4.45], [0.64, 4.45, 7.74], [6.99, 1.12, 6.7], [10.48, 2.61, 0.54], [4.16, 0.28, 7.37], [3.74, 7.39, 8.39], [8.22, 5.79, 4.27], [5.64, 9.48, 1.59], [0.07, 1.81, 7.85]], "B": [[10.0, 6.0, 5.9], [10.8, 10.95, 10.23], [9.27, 8.03, 4.69], [0.01, 9.99, 8.07], [7.3, 9.26, 10.73], [5.46, 4.87, 4.56], [0.52, 7.63, 1.43], [5.22, 9.71, 9.46], [3.01, 10.7, 0.93], [3.53, 4.86, 8.38]], "Ba": [[10.66, 10.86, 2.96], [2.37, 5.79, 4.99]], "O": [[0.3, 4.82, 2.9], [6.46, 10.55, 2.69], [8.75, 5.41, 6.08], [9.82, 9.41, 7.68], [6.82, 4.56, 4.44], [9.73, 9.23, 4.56], [10.21, 7.94, 1.8], [6.96, 10.76, 5.33], [5.37, 8.47, 5.11], [1.17, 2.83, 8.86], [2.95, 8.39, 4.21], [0.61, 1.16, 6.34], [10.12, 3.27, 7.5], [2.91, 1.85, 4.95], [9.99, 6.76, 4.68], [9.55, 3.73, 10.68], [2.84, 5.65, 2.34], [9.08, 4.04, 4.01], [1.21, 3.22, 0.92], [4.99, 7.92, 2.1], [10.51, 0.93, 0.16], [10.73, 0.32, 8.82], [9.98, 2.49, 2.17], [5.25, 1.49, 6.65], [3.7, 3.3, 1.68], [0.13, 5.79, 6.59], [0.72, 6.45, 0.63], [2.81, 1.07, 8.03], [10.9, 5.4, 9.27], [1.63, 8.33, 1.81], [7.52, 8.61, 0.95], [3.77, 3.52, 8.32], [3.19, 2.12, 10.4], [5.08, 5.99, 3.94], [7.7, 2.72, 6.26], [7.3, 8.87, 7.3], [1.56, 3.64, 6.34], [3.38, 7.63, 6.69], [8.02, 0.41, 7.88], [2.73, 5.06, 10.94], [5.93, 1.92, 4.13], [4.77, 8.5, 9.21], [5.21, 10.78, 8.69], [8.28, 4.84, 8.69], [4.6, 4.07, 5.22], [8.16, 9.43, 9.73], [0.46, 2.52, 4.2], [1.24, 9.54, 8.08], [4.46, 5.8, 8.48], [0.22, 9.7, 10.53], [8.25, 1.39, 3.76], [7.7, 6.4, 2.57], [5.32, 5.37, 1.18], [8.86, 6.3, 10.82], [7.91, 7.68, 4.82], [2.83, 10.29, 10.64], [5.99, 9.82, 10.76], [2.31, 7.6, 9.55], [2.18, 5.29, 8.34], [3.68, 10.19, 6.13], [3.85, 10.0, 1.79], [2.4, 0.87, 1.51]], "Si": [[3.85, 8.72, 5.56], [9.34, 5.1, 9.87], [1.45, 2.27, 5.5], [2.75, 2.4, 8.88], [6.86, 0.57, 3.86], [3.81, 4.9, 1.23], [10.46, 3.49, 3.32], [2.62, 2.37, 0.9], [8.28, 9.8, 8.12]]}}, "density": {"method": "The volume that VASP's r²SCAN+rVV10 gave after the learned potential's quench.", "known_error": "It was 4% from the measured density (root mean square) in 45 oxide glasses and dense films.", "g_per_cm3": 2.66}, "thermal_conductivity": {"method": "Calculated by the harmonic theory of Allen and Feldman, in r²SCAN+rVV10 without spin, by our plane-wave PAW DFT code. That relaxed the cell's atoms again at its volume, to 0.003 eV/Å, and found its force constants by perturbation theory, at 500 eV and Γ. They were interpolated to 4×4×4 wavevectors, with the long-ranged forces of the Born charges. A mode's diffusivity sums its couplings to the others by the heat flux, and we gave that sum's delta function a Gaussian's standard deviation of 1.6 meV, which is four spacings of the lower half of the modes. The modes have Bose–Einstein statistics, and the structure is frozen at every temperature. Anharmonicity, the long free paths of sound waves, any electrons' heat and a film's interfaces are left out.", "known_error": "It usually reads low, and it failed its check on films. For about 55 bulk oxide glasses at room temperature, it gave a median 0.8 of the measured value, and 0.65 to 1.1 for eight in ten. About a quarter of those were measured as diffusivities, which we multiplied by our own heat capacities. For 19 oxide and nitride films the median was 0.8 too, but that range was 0.5 to 1.6, and it predicted the changes between one laboratory's films no better than assuming none. In–Zn and In–Ga–Zn oxides read 0.45 to 0.75, and no oxide of Hf or Zr could be checked. Other temperatures are nearly unchecked, and the cold values can be much lower still, as Si₃N₄'s was at 100 K.", "at_300_k_w_per_m_k": 0.822, "along_x_y_and_z_at_300_k_w_per_m_k": [0.748, 0.881, 0.837], "by_temperature_w_per_m_k": {"100 K": 0.386, "150 K": 0.553, "200 K": 0.673, "250 K": 0.759, "300 K": 0.822, "400 K": 0.906, "500 K": 0.956, "600 K": 0.987}}, "dielectric_response": {"method": "Perturbation theory in r²SCAN+rVV10 by our DFT code, on a shifted 2×2×2 mesh, with the ions' part from the harmonic modes at Γ. One soft mode can dominate that part in a cell.", "known_error": "These weren't themselves checked against measurements. In 356 oxide cells both constants were a median 2% above those of a method in VASP, whose static constant erred by about 25% against measured oxides. That one was 1.6 to 1.8 times too high for five of nine films with much La or Zr, and only 0.4 to 0.6 of the four highest measured constants, those of Nb₂O₅, SrTa₂O₆, LaLuO₃ and a bismuth borate.", "electronic_dielectric_constant": 2.4, "static_dielectric_constant": 5.93, "mean_born_charges_e": {"Al": 2.72, "B": 2.11, "Ba": 2.65, "O": -1.66, "Si": 3.04}}, "run_times": ["r²SCAN+rVV10 relaxation, perturbation theory with a field and Allen–Feldman sums in our DFT code (101 atoms): 366 s on 16 vCPUs (AMD EPYC)."]}